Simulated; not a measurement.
{"formula": "Sr6RhPd", "space_group": "Amm2", "property": "orbital make-up of the electronic states", "method": {"name": "r²SCAN+rVV10, with Löwdin's projections of the states", "program": "our DFT code", "known_error": "In our tests on 61 crystals, our DFT code and VASP agreed within 0.05 eV on a centre and 1 point on a share nine times in ten, but another choice of orbitals often changes a share by 10 to 60% of itself, and typically moves a centre by 0.1 eV, or by 0.3 for an early metal's d and 0.7 for a metal's p."}, "notes": ["Our DFT code projects the states on free atoms' orbitals, made orthogonal by Löwdin's method, and our own script averages over energy, so counts and shares are approximate.", "A shell's centre is the mean energy of the middle 80% of its filled states, over all its element's atoms, and its marks are the means around their 10% and 90% points. Its count includes its share of the bonds, so a formally empty shell has one too.", "Energies are from the Fermi level, and states are counted down to −12 eV. A shell may have gaps between its marks, so its centre is a mean and needn't be a level. Weight in a distant band can pull a mark far out, and the centre too.", "Densities of states are of both spins, and are converged to about 5%, except beside narrow peaks and in dips. Those at the Fermi level are averaged over about 0.1 eV, so beside a steep edge they take in its tail.", "The rest of the states lies in shells that aren't named, such as most elements' outer s, or in no orbital, as between the atoms. Most metals' empty p shells aren't projected on, so their neighbours' counts and shares take in part of that weight.", "The empty d shell of Sr is projected on for the shares, and not for the counts.", "The d shell of Sr is wide enough to take in part of the neighbours' states, so its weight at the Fermi level can be too high."], "values": {"filled_shells": {"Rh 4d": {"electrons_per_atom": 9.1, "centre_eV": -1.56, "lower_mark_eV": -1.9, "upper_mark_eV": -1.1}, "Pd 4d": {"electrons_per_atom": 9.7, "centre_eV": -2.77, "lower_mark_eV": -3.0, "upper_mark_eV": -2.6}}, "states_at_the_fermi_level_per_eV_per_atom": 0.57, "mean_states_per_eV_per_atom_in_ranges_from_the_fermi_level": {"−1.5 to 0 eV": 0.76, "−0.3 to 0 eV": 0.64, "0 to 0.3 eV": 0.46, "0 to 1.5 eV": 1.04}, "shares_at_the_fermi_level_percent": {"Sr 4d": 69, "Rh 4d": 6, "Pd 4d": 2, "the rest": 23}, "states_at_the_fermi_level_per_eV_per_atom_of_its_element": {"Sr 4d": 0.52, "Rh 4d": 0.29, "Pd 4d": 0.073}}, "structure": {"cell": {"a": 10.215, "b": 4.262, "c": 13.826}, "sites": [["Sr", "2a", 0, 0, 0], ["Sr", "2b", 0.5, 0, 0.1754], ["Sr", "4c", 0.1727, 0, 0.7406], ["Sr", "4c", 0.316, 0, 0.4413], ["Rh", "2a", 0, 0, 0.3482], ["Pd", "2b", 0.5, 0, 0.8357]], "relaxed_in": "r²SCAN+rVV10", "starting_structure": "a calculated one from the Open Quantum Materials Database"}, "ground_state": {"method": "r²SCAN+rVV10", "program": "our DFT code", "energy_above_hull_meV_per_atom": 17, "magnetic_order": "none"}, "notes_on_the_results": {"notes": ["Within 1.5 eV of the Fermi level the density of states, per eV and atom and averaged over about 0.1 eV, is highest (3.00) at the lower end of that range. Within 1.5 eV of the Fermi level it is lowest (0.42) at −0.50 eV."]}, "run_times": {"this_property": ["Our DFT code, r²SCAN+rVV10 single point with density of states, 2 runs (8 atoms, 324 k-points, 1,792-point k-mesh for the density of states): 79 to 90 s each on 16 vCPUs (AMD EPYC).", "Of these, the runs added for the analysis of the shells (methods run: r²SCAN+rVV10) used 24 vCPU-minutes.", "Of these, the runs added for the analysis of the Fermi level (methods run: r²SCAN+rVV10) used 21 vCPU-minutes.", "A calculation may also rest on runs that weren't added for it."]}}